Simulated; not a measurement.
{"formula": "Ni8GaGe2", "space_group": "C2/m", "property": "Bader charges", "method": {"name": "r²SCAN, with Bader's analysis of the density", "program": "our DFT code", "known_error": "In our tests on over 100 crystals, our DFT code's and VASP's mean charges of an element differed by 0.01 e in the median, and by about 0.3 e at most, in perchlorates, where our DFT code's match a calculation with all the electrons."}, "notes": ["A Bader charge is not an oxidation state: in a salt it's usually smaller, and in an alloy it also counts how the atoms share the space.", "Our own script averages the atoms' charges, and gives any maximum of the density on a bond between two like atoms of a non-metal or metalloid to those atoms.", "Electrons between the atoms, as in an electride, count as an atom's unless the density has a maximum there."], "structure": {"cell": {"a": 12.812, "b": 3.624, "c": 5.667, "beta": 108.96}, "sites": [["Ni", "4i", 0.0911, 0, 0.4628], ["Ni", "4i", 0.1752, 0, 0.922], ["Ni", "4i", 0.3476, 0, 0.7806], ["Ni", "4i", 0.4638, 0, 0.2666], ["Ga", "2a", 0, 0, 0], ["Ge", "4i", 0.2903, 0, 0.3323]], "relaxed_in": "r²SCAN", "starting_structure": "a calculated one from the Alexandria database"}, "values": {"mean_charges_e": {"Ni": -0.09, "Ga": 0.39, "Ge": 0.17}, "mean_basin_volumes_Å3": {"Ni": 11.0, "Ga": 11.6, "Ge": 12.5}}, "ground_state": {"method": "r²SCAN", "program": "our DFT code", "energy_above_hull_meV_per_atom": 72, "magnetic_order": "none"}, "notes_on_the_results": {"notes": ["The remaining notes are on the crystal's structure and ground state.", "Another structure of this formula, one from Alexandria in space group Immm, lies 25 meV per atom below the crystal."]}, "run_times": {"this_property": ["Our DFT code, r²SCAN single point with Bader charges (11 atoms, 768 k-points): 56 s on 16 vCPUs (Intel Xeon)."]}}